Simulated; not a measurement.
{"formula": "Y5Ir4Si10", "space_group": "P4/mbm", "property": "Bader charges", "method": {"name": "r²SCAN, with Bader's analysis of the density", "program": "our DFT code", "known_error": "In our tests on over 100 crystals, our DFT code's and VASP's mean charges of an element differed by 0.01 e in the median, and by about 0.3 e at most, in perchlorates, where our DFT code's match a calculation with all the electrons."}, "notes": ["Sites are numbered by element in the order of the structure's list, and are given only where an element's atoms differ by 0.05 e or more.", "A Bader charge is not an oxidation state: in a salt it's usually smaller, and in an alloy it also counts how the atoms share the space.", "Our own script averages the atoms' charges, and gives any maximum of the density on a bond between two like atoms of a non-metal or metalloid to those atoms.", "Electrons between the atoms, as in an electride, count as an atom's unless the density has a maximum there.", "The values leave out spin–orbit coupling."], "structure": {"cell": {"a": 12.61, "c": 4.264}, "sites": [["Y", "2a", 0, 0, 0], ["Y", "4h", 0.1144, 0.6144, 0.5], ["Y", "4h", 0.3248, 0.8248, 0.5], ["Ir", "8i", 0.02, 0.2442, 0], ["Si", "4g", 0.4333, 0.9333, 0], ["Si", "8i", 0.1637, 0.7986, 0], ["Si", "8j", 0.0021, 0.1576, 0.5]], "relaxed_in": "r²SCAN", "starting_structure": "a calculated one from the Materials Project"}, "values": {"mean_charges_e": {"Y": 1.71, "Ir": -2.08, "Si": -0.02}, "charges_of_unlike_sites_e": {"Y1": 1.71, "Y2": 1.75, "Y3": 1.66, "Si1": -0.44, "Si2": -0.01, "Si3": 0.18}, "mean_basin_volumes_Å3": {"Y": 14.5, "Ir": 24.2, "Si": 17.0}}, "ground_state": {"method": "r²SCAN", "program": "our DFT code", "energy_above_hull_meV_per_atom": 26, "magnetic_order": "none"}, "run_times": {"this_property": ["Our DFT code, r²SCAN single point with Bader charges (38 atoms, 126 k-points): 46 s on 16 vCPUs (AMD EPYC)."]}}